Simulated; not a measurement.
{"reaction": "[Sr(OH)2]2 → 2 Sr(OH)2", "what": "Splitting the dimer of dihydroxostrontium, in the gas", "ligands": {"OH": "hydroxo"}, "about": "Each species is calculated as one uncharged molecule in vacuum, in its lowest form found, whatever its form in a real solid, liquid or vapour. Molecules are chosen to fill series, and some have never been made.", "series": ["Splitting the dimer of M(OH)2, in the gas", "Splitting the dimer of SrZ2, in the gas"], "method": {"program": "Our DFT code, in Gaussian basis sets, with all electrons and scalar relativity (X2C).", "structures": "Shapes, conformers and spins were searched with the learned potential OrbMol-v2. The lowest few of each spin were then relaxed in PBE0-D3(BJ), which also gave the harmonic vibrations. That used x2c-TZVPPall on C and H, and the energies' basis on other atoms.", "energies": "Single points on those structures, each with a search for lower electronic states, in x2c-TZVPPall (quadruple zeta from K on) with added diffuse functions, and with no counterpoise correction. Open shells are unrestricted, and so is a singlet where that lowers it. Each species has the spin that is lowest in ωB97M-V, which is the main method. ωB97M(2) is a double hybrid.", "CCSD(T)": "On restricted Hartree–Fock orbitals, in x2c-TZVPPall, plus MP2's change on going to x2c-QZVPPall with added diffuse functions. Hf to Hg instead have cc-pwCVTZ-PP and cc-pwCVQZ-PP, with core potentials. The valence is correlated, with any shells just under it, and the rest is frozen. It isn't extrapolated to a complete basis.", "ωB97M-V in PySCF": "A repeat in a second code, PySCF, on the same structures, in def2-TZVPPD, which has core potentials beyond Kr and otherwise no relativity.", "thermal_terms": "An ideal gas at 1 bar, of rigid rotors with PBE0-D3(BJ)'s unscaled harmonic vibrations. The entropy of modes under about 100 cm⁻¹ is damped by Grimme's formula. Only one conformer counts, so entropies and free energies of floppy molecules are rough. All the methods share these terms, and the spin–orbit shift.", "charges_and_bond_orders": "Intrinsic charges and spin populations come from our DFT code's own form of intrinsic atomic orbitals, and bond orders are Wiberg–Mayer indices in similar orbitals.", "spin_orbit_coupling": "Its shift is that of self-consistent two-component PBE0, in a triple-zeta basis with spin–orbit core potentials on heavy atoms. A light degenerate radical has its first-order lowering instead, and a free F, Cl or Br atom has its hydride's shift plus that lowering (an atom's from our DFT code's built-in PBE atom)."}, "check_against_measurements": "This reaction counts as unchecked, as the check had too few cases like it. On 20 measured enthalpies of splitting dimers (halides of Li, Na, K, Al, Ga, In, Sn and Fe, and Al2Me6), ωB97M-V is off by a mean of 5 kJ/mol (3.1%), and passes the marks that were set beforehand.", "check_of_the_search": "Of 139 random reactions that were searched again, with 2.5 times the effort and other random starts, 0 of 263 species and 2 of 32 saddles came out over 4 kJ/mol lower. The largest fall in a barrier was 41 kJ/mol (13%). The reaction enthalpies moved by a mean of 0.1 kJ/mol (0.04%). That leaves out 1 whose repeat hadn't ended.", "products_less_reactants": {"enthalpy_at_298_K_kJ_per_mol": {"ωB97M-V": 248.8, "PBE0-D3(BJ)": 239.3, "r²SCAN-D4": 246.1, "ωB97M(2)": 253.3, "CCSD(T)": 265.1, "ωB97M-V in PySCF": 251.6}, "agreement": "The 6 values agree on its sign. They span 26 kJ/mol, or 10% of ωB97M-V's.", "its_parts_kJ_per_mol": {"ωB97M-V electronic energy": 251.9, "spin–orbit shift": 0.0, "PBE0-D3(BJ) zero-point energy": -0.4, "heating to 298 K": -2.7}, "PBE0-D3(BJ)_entropy_at_298_K_J_per_mol_K": 152, "ωB97M-V_Gibbs_energy_at_1_bar_kJ_per_mol": {"298 K": 204, "500 K": 172, "700 K": 142}, "D3(BJ)_dispersion's_part_of_PBE0's_value_kJ_per_mol": 9.5}, "ceilings_on_the_rate": {"method": "A rough ceiling, as no path was searched: the equilibrium constant, times the rate at which the two products would rejoin if every collision of hard spheres 5 Å across did so, and at most kT/h. A barrier to rejoining, a change of spin or the need to line up makes the real rate lower, perhaps by powers of ten. It's the forward rate alone, in the high-pressure limit, so a small molecule at a reactor's pressure can be far slower, and a surface far faster. The rates aren't checked against measurements, and an error of 10 kJ/mol changes one 8-fold at 300 °C. The methods share their entropies, whose error can be tenfold too, and isn't in the spread.", "200 °C": {"log10_of_the_rate_per_s": {"ωB97M-V": -10.1, "PBE0-D3(BJ)": -9.0, "r²SCAN-D4": -9.8, "ωB97M(2)": -10.6, "CCSD(T)": -11.9}, "spread_across_methods_in_powers_of_ten": 2.9, "in_ωB97M-V": {"set_by": "the products' parting", "ΔH_kJ_per_mol": 245, "log10_of_the_prefactor_of_exp(−ΔH/RT)_per_s": 17.0}}, "300 °C": {"log10_of_the_rate_per_s": {"ωB97M-V": -5.3, "PBE0-D3(BJ)": -4.5, "r²SCAN-D4": -5.1, "ωB97M(2)": -5.8, "CCSD(T)": -6.8}, "spread_across_methods_in_powers_of_ten": 2.4, "in_ωB97M-V": {"set_by": "the products' parting", "ΔH_kJ_per_mol": 244, "log10_of_the_prefactor_of_exp(−ΔH/RT)_per_s": 16.8}}, "400 °C": {"log10_of_the_rate_per_s": {"ωB97M-V": -2.0, "PBE0-D3(BJ)": -1.3, "r²SCAN-D4": -1.8, "ωB97M(2)": -2.4, "CCSD(T)": -3.3}, "spread_across_methods_in_powers_of_ten": 2.0, "in_ωB97M-V": {"set_by": "the products' parting", "ΔH_kJ_per_mol": 242, "log10_of_the_prefactor_of_exp(−ΔH/RT)_per_s": 16.7}}}, "species": [{"species": "[Sr(OH)2]2", "name": "dihydroxostrontium dimer", "formula": "H4O4Sr2", "spin": "singlet", "starts_relaxed": {"by the learned potential": 72, "by DFT, until clearly higher": 2}, "in_PBE0-D3(BJ)": {"bonds_to_the_centre": [{"ligand": "OH", "count": 1, "distances_Å": {"Sr–O": 2.176}, "bond_order": 0.33, "relaxed_force_constant_N_per_m": 188, "ligand's_intrinsic_charge_e": -0.96}, {"ligand": "OH", "count": 3, "binds": "bridging", "distances_Å": {"Sr–O": [2.263, 2.512]}, "sum_of_those_bonds'_orders": 0.39, "ligand's_intrinsic_charge_e": -0.91}], "angles_degrees": {"O–Sr–O": [75, 135, 136]}, "distance_between_the_centres_Å": 3.208, "bond_order_between_the_centres": 0.0, "centre's_charge_e": {"intrinsic": 1.86, "Bader": 1.66}, "dipole_moment_D": 9.03, "highest_filled_level_eV": -6.0, "orbital_gap_eV": 4.68, "zero_point_energy_kJ_per_mol": 128.2, "entropy_at_298_K_J_per_mol_K": 448, "strongest_harmonic_infrared_bands_[cm⁻¹,km/mol]": [[150, 219], [284, 174], [348, 242], [393, 318], [492, 338]], "atoms_Å": "Sr 0.000 0.000 0.000; O -0.174 -0.744 2.038; H -0.252 -1.072 2.928; O -1.020 -0.593 -2.217; H -1.731 -1.204 -2.390; Sr 0.260 1.100 -3.002; O 1.867 0.236 -1.665; H 2.757 -0.101 -1.599; O -0.411 2.199 -1.142; H -0.616 3.040 -0.742"}}, {"species": "Sr(OH)2", "name": "dihydroxostrontium", "formula": "H2O2Sr", "spin": "singlet", "starts_relaxed": {"by the learned potential": 32, "by DFT, until clearly higher": 3}, "in_PBE0-D3(BJ)": {"bonds_to_the_centre": [{"ligand": "OH", "count": 2, "distances_Å": {"Sr–O": 2.152}, "bond_order": 0.35, "relaxed_force_constant_N_per_m": 200, "ligand's_intrinsic_charge_e": -0.96}], "angles_degrees": {"O–Sr–O": [142]}, "centre's_charge_e": {"intrinsic": 1.93, "Bader": 1.67}, "dipole_moment_D": 3.21, "highest_filled_level_eV": -6.85, "orbital_gap_eV": 5.63, "zero_point_energy_kJ_per_mol": 63.9, "entropy_at_298_K_J_per_mol_K": 300, "strongest_harmonic_infrared_bands_[cm⁻¹,km/mol]": [[401, 265], [409, 253], [418, 4], [505, 316], [3988, 59]], "atoms_Å": "Sr 0.000 0.000 0.000; O -0.152 -0.134 -2.142; H -0.362 -0.250 -3.064; O -1.096 -0.393 1.809; H -1.694 -0.620 2.515"}}], "notes_on_the_results": {"remarks": ["The dimer is bridged by 3 OH."]}, "run_times": ["search over shapes, conformers and spins, with the learned potential OrbMol-v2, 2 runs (5 to 10 atoms): 24 to 118 s each on 4 vCPUs (AMD EPYC).", "PBE0-D3(BJ) relaxations and vibrations, in our DFT code (10 atoms): 293 s on 8 vCPUs (AMD EPYC).", "single points in four functionals, with PBE0's charges and bond orders, in our DFT code (10 atoms): 113 s on 8 vCPUs (AMD EPYC).", "PBE0-D3(BJ) relaxations and vibrations, in our DFT code (5 atoms): 145 s on 4 vCPUs (AMD EPYC).", "single points in four functionals, with PBE0's charges and bond orders, in our DFT code (5 atoms): 61 s on 4 vCPUs (AMD EPYC).", "PBE0 single points without and with spin–orbit coupling, in our DFT code, 2 runs (5 to 10 atoms): 8 to 15 s each on 4 vCPUs (AMD EPYC).", "CCSD(T) in a triple-zeta basis, and MP2 in a quadruple-zeta one, in our DFT code (10 atoms): 231 s on 16 vCPUs (AMD EPYC).", "CCSD(T) in a triple-zeta basis, and MP2 in a quadruple-zeta one, in our DFT code (5 atoms): 19 s on 8 vCPUs (AMD EPYC)."]}